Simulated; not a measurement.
{"formula": "FrSb2S4", "space_group": "P-1", "property": "Mössbauer parameters", "of": {"nucleus": "121Sb"}, "method": {"name": "r²SCAN+rVV10", "program": "dft", "known_error": "In our tests its isomer shifts missed 16 measured ones by 0.5 mm/s on average, and its quadrupole couplings missed 83 measured ones of various elements, three of them Sb's, by 10% in the median."}, "notes": ["The parameters are for atoms at rest. Velocities are for the γ ray of 37.13 keV. The coupling is eQVzz, for the ground level's tabulated quadrupole moment Q of −543 mb (Stone, IAEA, INDC(NDS)-0833, 2021). A site's number counts its element's sites in the structure's order.", "The isomer shift is against InSb, from the density at the nucleus by a straight line that is fitted to the measured shifts of 16 sites. In our tests that line put InSb itself at +0.47 mm/s, and not at zero. How well it ranks similar crystals hasn't been tested.", "Spin–orbit coupling is left out, which can move the gradients at and beside Sb. In our tests it moved some heavy elements' by next to nothing, and Bi's in Bi₂Se₃ by over half.", "The remaining notes are on the crystal's structure and ground state.", "Nearly all the compounds of Fr from which the hull is built are copies of like elements' compounds, so a missing competing phase is likelier than usual.", "The gap in r²SCAN+rVV10 is typically 20 to 30% too narrow, by our tests."], "structure": {"cell": {"a": 6.469, "b": 6.76, "c": 9.688, "alpha": 80.33, "beta": 88.97, "gamma": 75.28}, "sites": [["Fr", "2i", 0.1772, 0.1643, 0.0684], ["Sb", "2i", 0.1602, 0.1839, 0.5457], ["Sb", "2i", 0.4149, 0.5941, 0.6759], ["S", "2i", 0.0875, 0.475, 0.7129], ["S", "2i", 0.2041, 0.8411, 0.4108], ["S", "2i", 0.3119, 0.9265, 0.7618], ["S", "2i", 0.4131, 0.5767, 0.0761]], "relaxed_in": "r²SCAN+rVV10", "starting_structure": "a guess, made by putting other elements into another crystal's structure, with its cell estimated from like compounds, by learned potentials and a fit to DFT's volumes"}, "values": {"sites": {"Sb1": {"isomer_shift_mm_per_s": -4.97, "quadrupole_coupling_mm_per_s": 11.13, "Vzz_1e21_V_per_m2": -25.4, "asymmetry": 0.21, "Vzz_axis": "at 27° to its shortest bond (to S)"}, "Sb2": {"isomer_shift_mm_per_s": -4.43, "quadrupole_coupling_mm_per_s": 10.44, "Vzz_1e21_V_per_m2": -23.8, "asymmetry": 0.58, "Vzz_axis": "at 46° to its shortest bond (to S)"}}, "mean_isomer_shift_mm_per_s": -4.7}, "ground_state": {"method": "r²SCAN+rVV10", "program": "dft", "energy_above_hull_meV_per_atom": 0, "magnetic_order": "none"}, "notes_on_the_results": {"notes": ["By Löwdin's projections, Sb1's valence shell holds 1.82 s and 2.43 p electrons, of which the p orbital along the axis of Vzz holds 0.94 electrons, and the two across it 0.74 each on average; Sb2's valence shell holds 1.80 s and 2.48 p electrons, of which the p orbital along the axis of Vzz holds 0.99 electrons, and the two across it 0.75 each on average. These counts move charge from anions to cations, so they compare only between sites with like neighbours, and to about 0.03 electron. In our tests such counts followed large changes of a gradient, but not always those of about 10%. In a few test crystals an s electron was worth about −19 mm/s of shift, and a p electron +1."]}, "run_times": {"this_property": ["r²SCAN+rVV10 single point with electric field gradients (14 atoms, 100 k-points): 22 s on 16 vCPUs (Intel Xeon).", "r²SCAN+rVV10 single point (14 atoms, 100 k-points): 31 s on 16 vCPUs (Intel Xeon).", "Together these used 14 vCPU-minutes."]}}